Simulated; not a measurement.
{"material": "amorphous C₆₁H₃₉ at 1.654 g/cm³", "nominal_atomic_percent": {"C": 61.0, "H": 39.0}, "how_its_cells_were_made": "Learned potentials (NEPs) cooled 6 melts of about 139 atoms (starting temperature 4000 K) at 8.8 to 35 K/ps, at the stated density. Of several coolings of each, the amorphous one of lowest energy was annealed by the learned potential PET-MAD. The amorphous ones were 5 from NEP89. VASP, in r²SCAN+rVV10 without spin, then relaxed each glass's atoms at 0 K. Springs hindered gas molecules from forming while it was hot. The density is an input. So fast a quench leaves far more dangling bonds than a real film has, and the composition may really crystallise or unmix.", "remarks": ["Some of these results are doubtful; see the notes after them."], "cell": "Number 2 of 5. One cell's values scatter about the glass's.", "atoms_in_the_cell": {"C": 85, "H": 54}, "structure": {"method": "A learned potential's quench, last relaxed in r²SCAN+rVV10 by our DFT code.", "cubic_cell_side_angstrom": 10.259, "positions_angstrom": {"C": [[9.88, 9.71, 5.76], [3.58, 9.34, 10.12], [2.93, 6.08, 3.48], [6.74, 1.37, 7.11], [3.68, 3.43, 6.61], [8.64, 7.55, 0.54], [5.28, 6.31, 4.34], [0.83, 6.16, 6.52], [5.73, 4.82, 7.31], [8.93, 1.07, 0.26], [9.99, 7.32, 8.49], [9.1, 3.44, 4.94], [4.3, 1.42, 0.33], [6.37, 3.79, 0.85], [1.78, 5.8, 4.27], [4.02, 7.1, 3.9], [8.63, 10.03, 0.57], [4.21, 4.74, 7.12], [8.71, 2.18, 8.39], [3.23, 5.13, 2.45], [0.13, 4.89, 6.39], [4.1, 2.68, 1.04], [4.68, 10.21, 6.23], [2.44, 1.99, 5.07], [5.93, 7.36, 8.15], [4.93, 3.85, 1.04], [9.14, 8.79, 0.01], [1.42, 2.92, 8.98], [2.97, 2.74, 1.91], [7.48, 8.83, 5.61], [8.32, 2.3, 0.89], [6.18, 5.88, 8.32], [7.41, 9.83, 1.42], [3.12, 3.2, 5.4], [8.67, 9.43, 4.97], [4.45, 5.07, 1.64], [4.45, 9.26, 8.98], [5.66, 0.44, 7.28], [7.51, 9.59, 2.88], [8.68, 9.64, 3.62], [9.04, 3.28, 1.65], [8.52, 4.56, 1.7], [5.04, 9.99, 2.92], [2.38, 3.98, 2.35], [10.05, 8.6, 9.18], [2.5, 1.55, 2.5], [6.52, 1.89, 9.52], [0.5, 4.14, 8.79], [0.7, 7.17, 7.55], [1.79, 9.49, 2.03], [0.84, 9.35, 8.6], [4.91, 8.95, 5.39], [5.25, 6.2, 1.45], [6.1, 3.19, 4.16], [10.12, 4.4, 5.06], [3.86, 8.28, 4.86], [5.13, 0.18, 8.6], [6.61, 8.69, 0.79], [7.34, 7.4, 0.95], [9.14, 3.0, 7.28], [10.05, 4.05, 7.47], [4.76, 7.92, 8.5], [0.8, 4.77, 3.98], [8.49, 2.81, 6.04], [1.33, 0.42, 8.7], [2.11, 1.38, 3.88], [0.1, 2.89, 2.28], [6.72, 1.87, 4.59], [6.24, 8.92, 4.82], [5.27, 1.22, 9.58], [7.21, 4.86, 1.26], [2.88, 8.2, 0.34], [1.56, 8.41, 7.66], [3.41, 0.32, 0.57], [2.53, 0.36, 1.69], [1.05, 3.94, 2.86], [7.35, 1.92, 5.94], [9.56, 1.61, 9.3], [1.62, 6.52, 5.46], [1.96, 8.29, 1.35], [7.31, 1.8, 8.39], [6.64, 6.18, 1.24], [0.72, 1.6, 9.04], [7.05, 2.62, 0.42], [6.27, 9.4, 3.54]], "H": [[9.09, 5.35, 2.17], [6.24, 4.94, 6.36], [2.89, 8.74, 5.01], [1.09, 9.51, 2.85], [10.2, 0.49, 5.61], [2.17, 2.91, 8.2], [3.72, 10.09, 6.72], [1.62, 0.44, 4.06], [6.8, 7.98, 7.98], [3.77, 2.6, 7.3], [10.14, 2.12, 3.04], [1.12, 5.03, 8.85], [7.27, 9.34, 6.58], [2.53, 8.14, 8.07], [4.41, 9.29, 2.39], [6.83, 3.94, 3.87], [7.45, 1.55, 3.83], [4.52, 0.78, 5.52], [0.43, 9.06, 5.43], [6.07, 3.86, 7.72], [9.28, 6.68, 0.44], [2.22, 7.39, 5.61], [5.52, 3.58, 4.98], [1.97, 3.06, 9.93], [8.74, 3.19, 3.95], [3.85, 5.56, 6.49], [3.01, 7.23, 10.13], [5.31, 0.52, 2.23], [9.58, 9.98, 3.12], [9.19, 6.6, 8.65], [4.77, 7.15, 1.5], [1.38, 7.42, 1.63], [4.0, 7.17, 8.71], [6.81, 0.47, 1.29], [0.64, 2.34, 1.5], [3.75, 4.89, 8.11], [4.4, 0.18, 3.68], [6.55, 8.91, 9.98], [10.04, 4.19, 9.62], [5.72, 5.59, 9.27], [2.14, 1.41, 5.94], [3.19, 3.98, 4.66], [5.6, 8.68, 1.16], [5.95, 1.13, 4.57], [1.79, 8.9, 6.72], [7.69, 7.79, 5.94], [4.25, 7.61, 2.97], [2.34, 0.54, 8.3], [9.71, 9.57, 6.82], [5.42, 3.02, 3.32], [6.17, 6.59, 3.8], [5.46, 6.49, 5.4], [5.13, 5.25, 4.2], [7.26, 5.74, 8.46]]}}, "density": {"method": "It's an input.", "g_per_cm3": 1.65}, "pressure": {"method": "The static pressure at that density, in r²SCAN+rVV10 by our DFT code.", "known_error": "It was within 1.5 GPa of VASP's in 19 films. It depends on the quench, and isn't a prediction of a deposited film's stress.", "gpa": 1.3}, "thermal_conductivity": {"method": "Calculated by the harmonic theory of Allen and Feldman, in r²SCAN+rVV10 without spin, by our plane-wave PAW DFT code. That relaxed the cell's atoms again at its volume, to 0.003 eV/Å, and found its force constants by perturbation theory, at 500 eV and the k-point (¼, ¼, ¼). They were interpolated to 4×4×4 wavevectors. The long-ranged forces of the Born charges are left out in this cell, where the filled and empty levels at that k-point, which may be a defect's, lie within 0.5 eV, and the levels there are smeared by 0.05 eV. A mode's diffusivity sums its couplings to the others by the heat flux, and we gave that sum's delta function a Gaussian's standard deviation of 2.5 meV, which is four spacings of the lower half of the modes. The modes have Bose–Einstein statistics, and the structure is frozen at every temperature. Anharmonicity, the long free paths of sound waves, any electrons' heat and a film's interfaces are left out.", "known_error": "It failed its check, and can read far too low. For 17 films of silicon nitride, silicon and carbon at room temperature, it gave a median 0.7 of the measured value, and 0.4 to 1.0 for eight in ten. It told them apart no better than one constant does. Hydrogenated silicon came out at a third of the measured value, and a bulk diamond-like carbon at under a tenth. Three carbon films read 0.8 to 1.5 at room temperature, and 0.4 to 0.9 at 100 K.", "at_300_k_w_per_m_k": 0.973, "along_x_y_and_z_at_300_k_w_per_m_k": [0.871, 1.06, 0.992], "by_temperature_w_per_m_k": {"100 K": 0.354, "150 K": 0.542, "200 K": 0.708, "250 K": 0.851, "300 K": 0.973, "400 K": 1.16, "500 K": 1.3, "600 K": 1.39}}, "notes_on_the_results": {"remarks": ["1 of the 6 melts ended with crystallites or stacked layers, and is left out.", "The cells together hold free molecules, which a real film might lose: 1 C3H6."]}, "run_times": ["r²SCAN+rVV10 relaxation, perturbation theory and Allen–Feldman sums in our DFT code (139 atoms): 662 s on 16 vCPUs (AMD EPYC)."]}